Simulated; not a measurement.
{"formula": "CsKBi2O4", "space_group": "C2", "property": "orbital make-up of the electronic states", "method": {"name": "r²SCAN, with Löwdin's projections of the states", "program": "our DFT code", "known_error": "In our tests on 61 crystals, our DFT code and VASP agreed within 0.05 eV on a centre and 1 point on a share nine times in ten, but another choice of orbitals often changes a share by 10 to 60% of itself, and typically moves a centre by 0.1 eV, or by 0.3 for an early metal's d and 0.7 for a metal's p."}, "notes": ["Our DFT code projects the states on free atoms' orbitals, made orthogonal by Löwdin's method, and our own script averages over energy, so counts and shares are approximate.", "A shell's centre is the mean energy of the middle 80% of its filled states, over all its element's atoms, and its marks are the means around their 10% and 90% points. Its count includes its share of the bonds, so a formally empty shell has one too.", "What a shell has below the lowest energy that is counted, as in the 2s bands of N, O and F, is left out, so its count can be short.", "Energies are from the valence-band top, and states are counted down to −12 eV, or −17 for Cs 5p, K 3p and Bi 6s. A shell may have gaps between its marks, so its centre is a mean and needn't be a level. Weight in a distant band can pull a mark far out, and the centre too.", "The shares of the highest filled and the lowest empty state are means over any states that are degenerate with them. Those within 0.3 eV can differ, since a flatter band nearby can outweigh that state.", "The rest of the states lies in shells that aren't named, such as most elements' outer s, or in no orbital, as between the atoms. Most metals' empty p shells aren't projected on, so their neighbours' counts and shares take in part of that weight.", "The empty d shell of Cs isn't projected on, so the other atoms' shares take in part of that weight.", "These states are calculated without spin–orbit coupling, which would split Bi 6p and Cs 5p.", "The remaining notes are on the crystal's structure and ground state.", "With spin–orbit coupling a gap in r²SCAN is usually too narrow, so it needn't be nearer the real one than the gap without."], "values": {"filled_shells": {"Cs 5p": {"electrons_per_atom": 5.9, "centre_eV": -7.15, "lower_mark_eV": -7.3, "upper_mark_eV": -6.2}, "K 3p": {"electrons_per_atom": 6.0, "centre_eV": -13.02, "lower_mark_eV": -13.1, "upper_mark_eV": -12.9}, "Bi 6s": {"electrons_per_atom": 1.6, "centre_eV": -8.52, "lower_mark_eV": -9.8, "upper_mark_eV": -2.5}, "Bi 6p": {"electrons_per_atom": 1.6, "centre_eV": -2.9, "lower_mark_eV": -4.5, "upper_mark_eV": -0.9}, "O 2p": {"electrons_per_atom": 5.1, "centre_eV": -1.87, "lower_mark_eV": -4.5, "upper_mark_eV": -0.7}}, "shares_within_0.3_eV_of_the_valence_band_top_percent": {"O 2p": 73, "Bi 6p": 13, "Bi 6s": 10, "the rest": 4}, "shares_within_0.3_eV_of_the_conduction_band_bottom_percent": {"Bi 6p": 66, "O 2p": 11, "Bi 6s": 1, "the rest": 22}, "shares_of_the_highest_filled_state_percent": {"O 2p": 71, "Bi 6p": 16, "Bi 6s": 10, "the rest": 3}, "shares_of_the_lowest_empty_state_percent": {"Bi 6p": 71, "O 2p": 8, "the rest": 21}}, "structure": {"cell": {"a": 8.121, "b": 8.906, "c": 5.963, "beta": 123.96}, "sites": [["Cs", "2a", 0, 0, 0], ["K", "2b", 0, 0.2687, 0.5], ["Bi", "2a", 0, 0.5499, 0], ["Bi", "2b", 0, 0.7366, 0.5], ["O", "4c", 0.1809, 0.5895, 0.4605], ["O", "4c", 0.1842, 0.699, 0.9696]], "relaxed_in": "r²SCAN", "starting_structure": "a calculated one from the Open Quantum Materials Database"}, "ground_state": {"method": "r²SCAN", "program": "our DFT code", "energy_above_hull_meV_per_atom": 28, "magnetic_order": "none"}, "notes_on_the_results": {"notes": ["The highest energy at which Cs 5p holds most of the states is −6.89 eV, and the next band begins 2.60 eV above that. The highest energy at which K 3p holds most of the states is −12.89 eV, and the next band begins 2.85 eV above that.", "The remaining notes are on the crystal's structure and ground state.", "Without spin–orbit coupling, a wide gap in r²SCAN of an oxide of Bi is typically within about 10% of the measured edge of absorption."]}, "run_times": {"this_property": ["Our DFT code, r²SCAN single point with density of states (8 atoms, 5×5×5 k-mesh, 11×11×11 k-mesh for the density of states): 50 s on 16 vCPUs (Intel Xeon)."]}}